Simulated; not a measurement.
{"formula": "Bi2GeSe4", "space_group": "R-3m", "property": "Seebeck coefficient against doping and temperature", "of": {"carriers": "holes"}, "method": {"name": "Boltzmann equation at a constant relaxation time, on r²SCAN's bands with spin–orbit coupling and without rVV10", "program": "The DFT code and BoltzTraP2 26.3.1", "known_error": "In our tests on 18 doped crystals with gaps under 1 eV in r²SCAN, it missed 76 measured coefficients by 24 μV/K in the median, and nine in ten by under 100. Our checks add no k-points between the lines that a note describes, so a value can occasionally be off by several times what they show, above all where many bands cross near an edge, as in a supercell."}, "notes": ["Each mass is that of one parabolic band with as many holes and the same conductivity or Seebeck coefficient. Those are of the holes alone, and count the undoped crystal's own among them.", "The values without an axis are for grains of all orientations side by side.", "While one sign of carrier conducts, the coefficient depends on how the relaxation time changes with energy, and not on its length. The second set of values has scattering in proportion to the density of states, which in doped crystals missed measurements by more, nearly always falling short, and sometimes had the wrong sign.", "Doping only moves the Fermi level in the static crystal's bands, which is crude at 10²¹ per cm³. Phonon drag and polarons are left out, and whether the crystal can be so doped or so heated isn't calculated.", "The remaining notes are on the crystal's structure and ground state.", "The ground state's two gaps alone don't show whether spin–orbit coupling has inverted the bands.", "Without spin–orbit coupling, the gap in r²SCAN+rVV10 of a compound of Pb, Bi or Po can be far wider than the real one, as it is in PbTe and Bi₂Te₃.", "With spin–orbit coupling a gap in r²SCAN+rVV10 is usually too narrow, unless the bands are inverted, so it needn't be nearer the real one than the gap without."], "caution": "Some of these results are doubtful; see the notes after them.", "structure": {"cell": {"a": 4.092, "c": 39.115}, "sites": [["Bi", "6c", 0, 0, 0.4237], ["Ge", "3a", 0, 0, 0], ["Se", "6c", 0, 0, 0.1307], ["Se", "6c", 0, 0, 0.2935]], "relaxed_in": "r²SCAN+rVV10", "starting_structure": "a calculated one from the Alexandria database"}, "values": {"net_doping_per_cm3": [1e+18, 1e+19, 1e+20, 1e+21], "seebeck_coefficient_microvolt_per_K": {"300 K": [376, 237, 159, 74], "600 K": [102, 378, 266, 124], "900 K": [55, 153, 309, 155]}, "seebeck_coefficient_with_scattering_by_density_of_states_microvolt_per_K": {"300 K": [233, 72, 4, 7], "600 K": [-137, 82, 65, 22], "900 K": [-111, -101, 55, 40]}, "seebeck_coefficient_by_axis_microvolt_per_K": {"a": {"300 K": [364, 222, 150, 73], "600 K": [46, 354, 257, 121], "900 K": [0, 96, 297, 152]}, "c": {"300 K": [439, 303, 182, 78], "600 K": [383, 451, 287, 130], "900 K": [344, 384, 338, 162]}}, "conductivity_over_relaxation_time_1e18_per_ohm_m_s": {"300 K": [0.11, 0.94, 7.5, 56], "600 K": [0.35, 0.74, 6.2, 48], "900 K": [1.5, 1.6, 5.1, 40]}, "conductivity_over_relaxation_time_by_axis_1e18_per_ohm_m_s": {"a": {"300 K": [0.14, 1.2, 8.2, 58], "600 K": [0.44, 0.84, 6.7, 50], "900 K": [1.9, 1.9, 5.4, 41]}, "c": {"300 K": [0.051, 0.51, 5.9, 51], "600 K": [0.17, 0.55, 5.2, 44], "900 K": [0.74, 0.94, 4.4, 37]}}, "undoped_seebeck_coefficient_microvolt_per_K": {"300 K": -68, "600 K": 16, "900 K": 44}, "undoped_seebeck_coefficient_with_scattering_by_density_of_states_microvolt_per_K": {"300 K": -193, "600 K": -156, "900 K": -111}, "undoped_seebeck_coefficient_by_axis_microvolt_per_K": {"a": {"300 K": -93, "600 K": -36, "900 K": -10}, "c": {"300 K": 120, "600 K": 320, "900 K": 337}}, "undoped_conductivity_over_relaxation_time_1e18_per_ohm_m_s": {"300 K": 0.012, "600 K": 0.35, "900 K": 1.6}, "undoped_conductivity_over_relaxation_time_by_axis_1e18_per_ohm_m_s": {"a": {"300 K": 0.016, "600 K": 0.46, "900 K": 2.0}, "c": {"300 K": 0.0042, "600 K": 0.15, "900 K": 0.72}}, "undoped_carriers_of_each_sign_per_cm3": {"300 K": 4.3e+16, "600 K": 2.1e+18, "900 K": 1.3e+19}, "fermi_level_below_the_valence_band_top_eV": {"300 K": [-0.03, 0.04, 0.13, 0.27], "600 K": [-0.13, -0.06, 0.07, 0.24], "900 K": [-0.17, -0.15, -0.01, 0.2]}, "conductivity_mass_in_electron_masses": {"300 K": [0.26, 0.3, 0.38, 0.5], "600 K": [0.41, 0.42, 0.46, 0.59], "900 K": [0.56, 0.56, 0.58, 0.71]}, "seebeck_mass_in_electron_masses": {"300 K": [0.41, 0.61, 1.4, 2.6], "600 K": [1.4, 1.5, 1.8, 2.3], "900 K": [1.9, 1.9, 2.0, 2.1]}, "highest_power_factor_over_relaxation_time_1e10_W_per_m_K2_s": {"300 K": 31, "600 K": 75, "900 K": 97}, "doping_at_that_power_factor_per_cm3": {"300 K": 1e+21, "600 K": 8e+20, "900 K": 8e+20}, "seebeck_coefficient_at_that_power_factor_microvolt_per_K": {"300 K": 74, "600 K": 139, "900 K": 169}, "with_a_coefficient_of_at_least_100_microvolt_per_K": {"highest_power_factor_over_relaxation_time_1e10_W_per_m_K2_s": {"300 K": 28}, "doping_at_that_power_factor_per_cm3": {"300 K": 4e+20}, "seebeck_coefficient_at_that_power_factor_microvolt_per_K": {"300 K": 101}}, "gap_of_these_bands_eV": 0.21}, "ground_state": {"method": "r²SCAN+rVV10", "program": "dft", "energy_above_hull_meV_per_atom": 27, "magnetic_order": "none"}, "notes_on_the_results": {"notes": ["The undoped crystal's own electrons and holes change the coefficient by 10 μV/K or more up to 10¹⁹ per cm³ at 600 K and up to 10²⁰ at 900 K, and the second set's often at heavier doping and lower temperature too. Those values hang on the gap, and on giving electrons and holes the same relaxation time. r²SCAN usually makes a gap too narrow. HSE06 gives these bands a gap of 0.33 eV.", "The bands have a gap of 0.21 eV, against a gap of 0.69 eV without spin–orbit coupling.", "The sums count the calculated bands' states within 1.2 eV of the band edges, with BoltzTraP2's limit on the Fermi function's argument (fd._FD_XMAX) set to 60. For the second set, our script finds the mean squared velocity at each energy in bins of 0.005 meV, on up to eight randomly shifted k-meshes.", "BoltzTraP2 interpolated the bands from 2,283 k-points that symmetry leaves distinct, and misses further points near the edges by about 1 meV. The crystal's lattice planes lie up to 13.0 Å apart, so each k-point near a band edge was put on a line of 16 across the zone, at right angles to those planes. As a check, the sums were repeated with lines of half as many, and with a Fourier series that is smoother from one line to the next, and on a coarser mesh of the interpolated bands, each time with other random shifts. That changes the given tables of Seebeck coefficients and conductivities by 1% or less, with a coefficient's size taken as at least 86 μV/K and at most 500.", "The undoped values hang on the gap, and the coefficient above all on the assumption that electrons and holes have the same relaxation time. At 600 and 900 K the two sets disagree even in its sign, so the bands alone don't settle it. At 300 K they hold only for a perfect crystal, since a real one's defects can outnumber so few carriers.", "The highest power factor is sought among the dopings of 10¹⁷ to 10²¹ per cm³ that give the coefficient the carriers' own sign, and leave the Fermi level within 0.5 eV of the gap. At 300 K it is still rising at one of those limits. At 300 K its coefficient is under 100 μV/K in size, so the carriers' own conduction of heat would leave a poor thermoelectric."]}, "run_times": {"this_property": ["r²SCAN single point, 2 runs (7 atoms): 9 s (64 k-points) and 13 s (256 k-points) on 4 vCPUs (AMD EPYC).", "r²SCAN single point with band energies, 2 runs (7 atoms, 64 k-points): 7 s (bands at 3 k-points) and 14 s (bands at 49 k-points) on 4 vCPUs (AMD EPYC).", "r²SCAN+SOC single point with band energies, 3 runs (7 atoms, 64 k-points): from 11 s (bands at 30 k-points) to 30 s (bands at 172 k-points) on 16 vCPUs (AMD EPYC), summing to 70 s.", "r²SCAN+SOC single point with band energies, 10 runs (7 atoms, 64 k-points): from 20 s (bands at 12 k-points) to 5.6 min (bands at 223 k-points) on 4 vCPUs, summing to 35 min.", "BoltzTraP2, band interpolation and Boltzmann transport, 4 runs (7 atoms, 6 bands): from 36 s (1,151 irreducible k-points) to 95 s (2,283 irreducible k-points) on 4 vCPUs (Intel Xeon), summing to 4.4 min.", "Together these used 3.0 vCPU-hours."]}}